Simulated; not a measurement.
{"formula": "RhIr2Zn", "space_group": "C2/m", "property": "optical response and colour of a metal", "method": {"name": "r²SCAN", "program": "dft", "known_error": "In our tests on 21 metals, its reflectance near 633 nm missed the measured one by 4 percentage points in the median, but by 19 to 28 in copper, TiN and AuAl₂, and in an earlier test by 38 in VN."}, "notes": ["The spectrum is that of independent particles, without local fields or spin–orbit coupling. The free electrons' damping isn't calculated, but taken as 0.1 eV. The transitions between bands are smeared by 0.1 eV, and their lifetimes, which would smooth peaks and dips, are left out.", "A reflectance is a flat surface's at normal incidence, and the colour is that of its mirror reflection in daylight. They and ε are means over polarisations. The film is free-standing and has that mean ε, and the sunlight is AM1.5G. The sphere is far smaller than the wavelength, and a value for a range is a mean over photon energy.", "The lowest plasmon is taken as the first energy at which ε₁ rises through zero with an ε₂ under 2, or under 5 if that zero is sharp."], "values": {"unscreened_plasma_energy_of_free_electrons_eV": 5.59, "least_unscreened_plasma_energy_over_polarisations_eV": 3.55, "polarisation_of_plasmon_and_onset": "in the direction in which the crystal conducts best", "lowest_plasmon_eV": null, "interband_onset_eV": null, "reflectance_percent": {"450 nm": 65, "550 nm": 69, "633 nm": 73, "650 nm": 74}, "permittivity_at_633_nm": {"ε1": -19, "ε2": 30}, "interband_ε2": {"0.5 eV": 127, "0.75 eV": 92, "1 eV": 65, "1.25 eV": 58, "1.5 eV": 50, "2 eV": 29, "3 eV": 17, "5 eV": 6.5}, "plasmonic_quality_−ε1/ε2_at_633_nm": 0.64, "colour_CIELAB": {"L*": 87, "a*": 2, "b*": 4, "C*": 4}, "sunlight_absorbed_by_an_opaque_piece_percent": 27, "daylight_through_a_10_nm_film_percent": 15, "width_of_hyperbolic_range_eV": 0.0, "absorption_of_a_small_sphere_in_water_um2_per_um3": {"400 to 700 nm": 11, "700 to 1350 nm": 2.3}, "mean_interband_ε2_from_800_to_2500_nm": 76}, "structure": {"cell": {"a": 8.914, "b": 2.723, "c": 4.653, "beta": 100.19}, "sites": [["Rh", "2a", 0, 0, 0], ["Ir", "4i", 0.2519, 0, 0.7516], ["Zn", "2d", 0, 0.5, 0.5]], "relaxed_in": "r²SCAN", "starting_structure": "a calculated one from the Alexandria database"}, "ground_state": {"method": "r²SCAN", "program": "dft", "energy_above_hull_meV_per_atom": 83, "magnetic_order": "none"}, "notes_on_the_results": {"notes": ["The free electrons' plasma energy is 5.59 eV (7.1 along b, 5.6 nearly perpendicular to the ab plane and 3.5 at 5° from a). The plasmon is given for light polarised in the direction in which the crystal conducts best. That polarisation's ε₁ first rises through zero at 6.72 eV, but with an ε₂ of 4.7 that is too damped to count as a plasmon. With such a loss a zero counts only if its width is under a fifth of its energy, and this one's width is 5.92 eV. That polarisation has no plasmon up to 24 eV.", "For light polarised in the direction in which the crystal conducts best, the ε₂ of the transitions between bands is already over 1 at 0.3 eV, the lowest energy that is looked at, so no onset is given.", "At 633 nm, depending on the polarisation, the reflectance runs from 70 to 75%, a contrast of 5 points.", "The absorption of a small sphere of it in water has no strong, clear peak between 0.5 and 5 eV, but rises to 82 μm² per μm³ by 5 eV. The sphere's plasmon needs ε₁ near −3.5 and a small ε₂.", "From 6.72 eV to 7.78 eV, ε₁ is negative for one polarisation and positive for another, and that is the widest of several such stretches. But to count as hyperbolic it has to be larger in size than ε₂ in both, and no such range is 0.05 eV wide. Within that stretch it comes nearest at 7.53 eV, where ε is −0.73 + 5.4i at 5° from a and 0.76 + 5.6i along b."]}, "run_times": {"this_property": ["r²SCAN single point with independent-particle optics (4 atoms, 1,024 k-points, 66 bands, k·p interpolation between the k-points): 2.0 min on 4 vCPUs (AMD EPYC)."]}}